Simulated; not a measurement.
{"formula": "Fe6CoPt12", "space_group": "R-3", "property": "electric field gradients and quadrupole couplings", "method": {"name": "r²SCAN", "program": "dft", "known_error": "These runs use the DFT code's usual PAW data, as the ground state did."}, "notes": ["The gradients are for atoms at rest. Vzz is the tensor's principal value of largest size. A coupling is the size of eQVzz/h, for the isotope's tabulated quadrupole moment Q (Stone, IAEA, INDC(NDS)-0833, 2021). A site's number counts its element's sites in the structure's order.", "Spin–orbit coupling is left out, which can move the gradients at and beside Pt. In our tests it moved some heavy elements' by next to nothing, and Bi's in Bi₂Se₃ by over half.", "The gradients are those of the magnetic state, whose order, uneven filling of the orbitals or slight distortion can give a site a gradient or an asymmetry that the structure's symmetry forbids. Where it makes a site's atoms differ, the largest is given. An NQR line leaves out the hyperfine field of that order, which would split it.", "The remaining notes are on the crystal's structure and ground state.", "r²SCAN puts the magnetic metals Cr, Fe and Co too low in energy beside many of their compounds, so one that has been made can seem unstable, most of all where that element is among its competing phases.", "r²SCAN can give a metal moments that are too large, or that the real one lacks, and can choose the wrong order."], "caution": "Some of these results are doubtful; see the notes after them.", "structure": {"cell": {"a": 11.873, "c": 6.708}, "sites": [["Fe", "18f", 0.03, 0.2772, 0.3368], ["Co", "3a", 0, 0, 0], ["Pt", "18f", 0.0085, 0.1396, 0.6645], ["Pt", "18f", 0.0663, 0.5603, 0.6708]], "relaxed_in": "r²SCAN", "starting_structure": "a calculated one from the Alexandria database"}, "values": {"sites": {"Fe": {"Vzz_1e21_V_per_m2": -0.74, "asymmetry": 0.83}, "Co": {"Vzz_1e21_V_per_m2": 0.47, "asymmetry": 0.0, "isotope": "59Co", "quadrupole_coupling_size_MHz": 4.8, "highest_NQR_line_MHz": 1.03}, "Pt1": {"Vzz_1e21_V_per_m2": -5.29, "asymmetry": 0.95, "Vzz_axis": "at 86° to its shortest bond (to Fe)"}, "Pt2": {"Vzz_1e21_V_per_m2": 5.73, "asymmetry": 0.86, "Vzz_axis": "at 41° to its shortest bond (to Fe)"}}}, "ground_state": {"method": "r²SCAN", "program": "dft", "energy_above_hull_meV_per_atom": 51, "magnetic_order": "ferromagnetic"}, "notes_on_the_results": {"notes": ["The gradient at Pt1 and Pt2 is what is left of large parts that cancel.", "At Fe and Co, a coarser mesh of k-points may change the gradient by up to a quarter, or by 0.04 × 10²¹ V/m² where it is small.", "We haven't compared a gradient at Pt1 and Pt2 with measurement, so the known error doesn't cover it.", "Where the asymmetry is near 1, Vzz's sign and axis say little."]}, "run_times": {"this_property": ["r²SCAN single point with electric field gradients (19 atoms, 756 k-points, spin-polarised): 2.8 min on 16 vCPUs (Intel Xeon).", "r²SCAN single point with electric field gradients on a coarser k-mesh as a check (19 atoms, 392 k-points, spin-polarised): 2.9 min on 16 vCPUs (Intel Xeon).", "Together these used 91 vCPU-minutes."]}}